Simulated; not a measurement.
{"formula": "C12H22Br2", "space_group": "C2/c", "property": "relaxed structure and formation energy", "method": {"name": "r²SCAN+rVV10", "program": "dft", "known_error": "On molecular and organic crystals with hydrogen in our tests, none with a Hubbard U, it put 14 formation energies 0.1 eV per atom below their measured enthalpies, and made volumes 5% too small, on average. Its competing phases and elements may have used any of our builds. Put on one zero, their energies agreed within 0.13 meV per atom in nine of ten, but about one magnetic run in fifty ended in another state."}, "notes": ["The hull is built from a list of measured and predicted phases of these elements, in the same method. Most of those were relaxed by a learned potential and then loosely by DFT, which in a few left the potential's cell as it was.", "The formation energy leaves out zero-point energy, which matters with so much hydrogen.", "The cohesive energy is relative to free atoms, and not to free molecules.", "An organic compound can lie far above the hull and still keep, since its bonds change only over high barriers.", "The groups are judged by their atoms' distances, and leave out bonds to metals.", "A label such as C1 counts that element's sites, in the structure's order.", "The formation energy is relative to graphite, H₂ molecules and solid Br₂.", "Our list of phases has no other structure of this formula, so none was compared.", "In a crystal of molecules, the gap in r²SCAN+rVV10 was typically 35 to 45% narrower than by G₀W₀ in our tests."], "values": {"formation_energy_eV_per_atom": -0.126, "energy_above_hull_meV_per_atom": 82, "cohesive_energy_eV_per_atom": 4.21, "band_gap_eV": 2.79, "gap_is_direct": true, "least_direct_gap_eV": 2.79, "density_g_per_cm3": 1.76, "volume_Å3_per_atom": 8.54, "magnetic_order": "none", "covalent_groups_of_non_metals_per_formula_unit": {"C12H22Br2": 1}, "dimensions_of_bonding": 0, "is_polar": false, "nearest_neighbours_Å": {"C–H": 1.08, "C–C": 1.37, "C–Br": 2.02}, "neighbours": {"C1, C2 and C6": "3 H at 1.09 Å and 1 C at 1.54 Å", "C3": "2 H at 1.08 Å (110° apart), 1 C at 1.48 Å and 1 Br at 2.02 Å (C–C–Br 111°)", "C4": "4 C (3 at 1.54 and 1 at 1.56 Å)", "C5": "3 C (1 at 1.37, 1 at 1.48 and 1 at 1.56 Å)", "H1, H2, H3, H4, H5, H6, H7, H8, H9, H10 and H11": "1 C at 1.08 to 1.09 Å", "Br": "1 C at 2.02 Å"}, "lowest_mixture_of_other_formulas": [{"formula": "CH4", "space_group": "I-43m", "share_of_atoms": 0.694, "formation_energy_eV_per_atom": -0.258, "structure_is_from": "the Materials Project"}, {"formula": "C", "share_of_atoms": 0.194}, {"formula": "HBr", "space_group": "Cmc2_1", "share_of_atoms": 0.111, "formation_energy_eV_per_atom": -0.264, "structure_is_from": "the Materials Project"}], "energy_above_that_mixture_meV_per_atom": 82}, "structure": {"cell": {"a": 15.582, "b": 7.186, "c": 10.995, "beta": 93.26}, "sites": [["C", "8f", 0.0866, 0.1361, 0.1497], ["C", "8f", 0.143, 0.0709, 0.4949], ["C", "8f", 0.1555, 0.4169, 0.0138], ["C", "8f", 0.1695, 0.0804, 0.0888], ["C", "8f", 0.2105, 0.2488, 0.0239], ["C", "8f", 0.2274, -0.0041, 0.1931], ["H", "8f", 0.0379, 0.1955, 0.0861], ["H", "8f", 0.0595, 0.0102, 0.1878], ["H", "8f", 0.099, 0.2338, 0.2249], ["H", "8f", 0.0975, 0.0154, 0.425], ["H", "8f", 0.1114, 0.1851, 0.5407], ["H", "8f", 0.1171, 0.441, 0.0915], ["H", "8f", 0.1887, 0.4574, 0.4913], ["H", "8f", 0.1878, 0.093, 0.7478], ["H", "8f", 0.1975, 0.1272, 0.4488], ["H", "8f", 0.22, 0.4106, 0.3362], ["H", "8f", 0.2447, 0.3956, 0.7475], ["Br", "8f", 0.0646, 0.3936, 0.8762]], "relaxed_in": "r²SCAN+rVV10", "before_relaxation": {"source": "a measured one from the Crystallography Open Database", "space_group": "C2/c", "cell": {"a": 15.658, "b": 7.352, "c": 11.284, "beta": 93.53}, "sites": [["C", "8f", 0.0873, 0.1417, 0.1471], ["C", "8f", 0.1452, 0.0664, 0.5005], ["C", "8f", 0.1544, 0.4127, 0.0093], ["C", "8f", 0.1703, 0.0856, 0.0892], ["C", "8f", 0.2111, 0.2494, 0.0228], ["C", "8f", 0.2285, 0.0112, 0.193], ["H", "8f", 0.0464, 0.1914, 0.0862], ["H", "8f", 0.0622, 0.0349, 0.1837], ["H", "8f", 0.1006, 0.2342, 0.2079], ["H", "8f", 0.1052, 0.0184, 0.438], ["H", "8f", 0.1179, 0.1659, 0.5419], ["H", "8f", 0.1268, 0.4342, 0.0846], ["H", "8f", 0.1896, 0.4793, 0.4932], ["H", "8f", 0.1949, 0.066, 0.7434], ["H", "8f", 0.1966, 0.1121, 0.4648], ["H", "8f", 0.2252, 0.4394, 0.3384], ["H", "8f", 0.247, 0.3872, 0.76], ["Br", "8f", 0.0644, 0.383, 0.8784]]}}, "measured": ["Measured at 173 K: a = 15.658 Å, b = 7.352 Å, c = 11.284 Å and β = 93.53° (Acta Crystallographica E, 2006; COD 2208596). The relaxed volume is 5.2% smaller. In the measured cell, the relaxed fractional coordinates put every atom but H within 0.12 Å of its measured place, and every H within 0.24 Å. A measured place of H is often rough, above all where it was found with X-rays, which hardly see H and put it too near the atom that it is bonded to."], "notes_on_the_results": {"notes": ["DFT reaches this structure both by itself and after a learned potential has taken the relaxation's first steps. No distortion of lower symmetry was looked for, except any that an order of spins or orbitals brings, so the crystal may be unstable against one.", "Its volume ends 5% smaller than in the measured structure from which it began. The calculation leaves out thermal and zero-point expansion.", "The strongest bonds, judged by their lengths, form separate C₁₂H₂₂Br₂ groups, and the shortest contact between those is H–H at 2.35 Å. Between atoms other than H it is Br–Br at 3.33 Å.", "No moments survive from a start with parallel spins.", "The band gap is direct, at Γ."]}, "run_times": {"relaxation_and_ground_state": ["The learned potential PET-MAD, first guess at the structure, which DFT may not use (72 atoms): 31 s on 4 vCPUs (AMD EPYC).", "r²SCAN+rVV10 single point, 2 runs (72 atoms, 18 k-points, spin-polarised): 8 to 15 s each on 16 vCPUs (AMD EPYC).", "r²SCAN+rVV10 relaxation, 4 runs (72 atoms): from 13 s (15 k-points, 7 steps) to 21 s (18 k-points, 10 steps) on 16 vCPUs (AMD EPYC), summing to 67 s.", "r²SCAN+rVV10 single point with band energies, 2 runs (72 atoms, 24 k-points): 8 s (bands at 5 k-points) and 16 s (bands at 44 k-points) on 16 vCPUs (AMD EPYC).", "Together these used 32 vCPU-minutes."]}}